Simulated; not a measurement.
{"formula": "SrMgInAl2", "space_group": "Imm2", "property": "Bader charges", "method": {"name": "r²SCAN, with Bader's analysis of the density", "program": "our DFT code", "known_error": "In our tests on over 100 crystals, our DFT code's and VASP's mean charges of an element differed by 0.01 e in the median, and by about 0.3 e at most, in perchlorates, where our DFT code's match a calculation with all the electrons."}, "notes": ["Sites are numbered by element in the order of the structure's list, and are given only where an element's atoms differ by 0.05 e or more.", "A Bader charge is not an oxidation state: in a salt it's usually smaller, and in an alloy it also counts how the atoms share the space.", "Our own script averages the atoms' charges, and gives any maximum of the density on a bond between two like atoms of a non-metal or metalloid to those atoms.", "Electrons between the atoms, as in an electride, count as an atom's unless the density has a maximum there."], "structure": {"cell": {"a": 4.485, "b": 4.582, "c": 12.093}, "sites": [["Sr", "2a", 0, 0, 0], ["Mg", "2b", 0, 0.5, 0.258], ["In", "2a", 0, 0, 0.6128], ["Al", "2a", 0, 0, 0.388], ["Al", "2b", 0, 0.5, 0.7582]], "relaxed_in": "r²SCAN", "starting_structure": "a calculated one from the Alexandria database"}, "values": {"mean_charges_e": {"Sr": 1.35, "Mg": 1.43, "In": -1.72, "Al": -0.53}, "charges_of_unlike_sites_e": {"Al1": -0.94, "Al2": -0.11}, "mean_basin_volumes_Å3": {"Sr": 20.9, "Mg": 8.0, "In": 40.2, "Al": 27.6}}, "ground_state": {"method": "r²SCAN", "program": "our DFT code", "energy_above_hull_meV_per_atom": 17, "magnetic_order": "none"}, "run_times": {"this_property": ["Our DFT code, r²SCAN single point with Bader charges (5 atoms, 768 k-points): 15 s on 4 vCPUs (Intel Xeon)."]}}